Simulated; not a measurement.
{"formula": "Rb4GaBr5", "space_group": "I4", "property": "relaxed structure and formation energy", "method": {"name": "r²SCAN+rVV10", "program": "dft"}, "notes": ["The hull is built from a list of measured and predicted phases of these elements, in the same method. Most of those were relaxed by a learned potential and then loosely by DFT, which in a few left the potential's cell as it was.", "A label such as Br1 counts that element's sites, in the structure's order.", "The formation energy is relative to bcc Rb, α-Ga and solid Br₂.", "Our list of phases has no other structure of this formula, so none was compared.", "The gap of a halide in r²SCAN+rVV10 is typically 25 to 35% too narrow, by our tests."], "structure": {"cell": {"a": 10.597, "c": 6.799}, "sites": [["Rb", "8c", 0.0966, 0.2971, 0], ["Ga", "2a", 0, 0, 0.5104], ["Br", "2a", 0, 0, 0.1099], ["Br", "8c", 0.0952, 0.2894, 0.5003]], "relaxed_in": "r²SCAN+rVV10", "before_relaxation": {"source": "a calculated one from the Alexandria database", "space_group": "I4", "cell": {"a": 10.88, "c": 6.97}, "sites": [["Rb", "8c", 0.0983, 0.2988, 0], ["Ga", "2a", 0, 0, 0.4816], ["Br", "2a", 0, 0, 0.0761], ["Br", "8c", 0.0948, 0.2885, 0.4999]]}}, "values": {"formation_energy_eV_per_atom": -1.672, "energy_above_hull_meV_per_atom": 63, "cohesive_energy_eV_per_atom": 3.05, "band_gap_eV": 3.84, "gap_is_direct": false, "least_direct_gap_eV": 3.86, "density_g_per_cm3": 3.53, "volume_Å3_per_atom": 38.18, "magnetic_order": "none", "dimensions_of_bonding": 3, "is_polar": true, "nearest_neighbours_Å": {"Ga–Br": 2.72, "Rb–Br": 3.38}, "neighbours": {"Rb": "6 Br at 3.38 to 3.45 Å [RbBr₆ octahedron, angles 76 to 101°]", "Ga": "5 Br (1 at 2.72 and 4 at 3.23 Å) [GaBr₅ square pyramid]", "Br1": "1 Ga at 2.72 Å and 4 Rb at 3.39 Å", "Br2": "1 Ga at 3.23 Å and 5 Rb at 3.38 to 3.45 Å"}, "lowest_mixture_of_other_formulas": [{"formula": "RbBr", "space_group": "Pm-3m", "share_of_atoms": 0.7, "formation_energy_eV_per_atom": -1.985, "structure_is_from": "the Materials Project"}, {"formula": "RbGaBr3", "space_group": "P2_1/c", "share_of_atoms": 0.25, "formation_energy_eV_per_atom": -1.383, "structure_is_from": "Alexandria"}, {"formula": "Ga", "share_of_atoms": 0.05}], "energy_above_that_mixture_meV_per_atom": 63}, "notes_on_the_results": {"notes": ["DFT reaches this structure both by itself and after a learned potential has taken the relaxation's first steps. No distortion of lower symmetry was looked for, except any that an order of spins or orbitals brings, so the crystal may be unstable against one.", "The RbBr in the mixture lies 3 meV per atom below its usual form, which is in space group Fm-3m (COD 9009737).", "No moments survive from a start with parallel spins.", "The band gap is indirect, from the zone-boundary point k = (0.5, 0.5, 0.5) to the zone-boundary point k = (0.5, 0, 0.5). At their nearest, the two edges' k-points lie 0.30 Å⁻¹ apart. The least direct gap lies at the zone-boundary point k = (0.5, 0, 0.5). Here k is in the reciprocal axes of the conventional cell."], "on_the_method": {"known_error": "On compounds with a large volume per atom in our tests, it missed measured formation enthalpies by 0.06 eV per atom and volumes by 1.7% on average. Its competing phases and elements may have used any of our builds. Put on one zero, their energies agreed within 0.13 meV per atom in nine of ten, but about one magnetic run in fifty ended in another state."}}, "run_times": {"relaxation_and_ground_state": ["The learned potential PET-MAD, first guess at the structure, which DFT may not use (10 atoms): 13 s on 4 vCPUs (Intel Xeon).", "r²SCAN+rVV10 single point, 2 runs (10 atoms, 32 k-points, spin-polarised): 22 to 26 s each on 4 vCPUs (Intel Xeon).", "r²SCAN+rVV10 relaxation, 2 runs (10 atoms): 14 s (3×3×3 k-mesh, 6 steps) and 28 s (32 k-points, 7 steps) on 4 vCPUs (Intel Xeon).", "r²SCAN+rVV10 relaxation (10 atoms, 96 k-points, 2 steps): 4 s on 16 vCPUs (AMD EPYC).", "r²SCAN+rVV10 single point with band energies, 2 runs (10 atoms, 32 k-points): 9 s (bands at 37 k-points) and 10 s (bands at 43 k-points) on 16 vCPUs (Intel Xeon).", "Together these used 13 vCPU-minutes."]}}